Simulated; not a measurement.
{"formula": "KPbTbCl6", "space_group": "P-31c", "property": "refractive index and optical absorption", "method": {"name": "r²SCAN+rVV10 by independent particles, moved to HSE06's gap, without excitons, local fields, phonons or spin–orbit coupling", "program": "Our DFT code (and our DFT code for the ground state's spin–orbit coupling)", "known_error": "We have no test with 4f electrons held in the core, and in our tests on 54 other crystals with direct gaps over 1.2 eV, it missed the refractive index measured below the gap by 3% on average."}, "notes": ["If p, d or f levels of Pb form a band edge, spin–orbit coupling mixes them, which can brighten a weak or forbidden transition, though not one that parity forbids. The 4f electrons of Tb are held in the core, so every transition from or to them is missing, and the real crystal can absorb light below these onsets.", "The onsets share the error of HSE06's gap. In our tests on ten halides of Tl or Pb, HSE06 without spin–orbit coupling missed the measured gap by 0.3 eV on average, either way.", "In our tests on five halides of Tl or Pb, HSE06's gap with the coupling was 0.4 to 1.0 eV narrower than the measured one.", "Coordinates of k are in the reciprocal axes of the conventional cell.", "The remaining notes are on the crystal's structure and ground state.", "Tb is calculated as trivalent, with its 4f electrons held in the core, so their moment and levels are left out. Its PAW file is pslibrary's, regenerated with an added f projector that was set by agreement with VASP.", "The gap in r²SCAN+rVV10 is usually too narrow, but the 4f levels that are left out, above all Pr's and Tb's, can really lie inside a wide gap, and make the real one narrower still.", "With spin–orbit coupling a gap in r²SCAN+rVV10 is usually too narrow, so it needn't be nearer the real one than the gap without."], "structure": {"cell": {"a": 7.257, "c": 12.55}, "sites": [["K", "2b", 0, 0, 0], ["Pb", "2c", "1/3", "2/3", 0.25], ["Tb", "2d", "2/3", "1/3", 0.25], ["Cl", "12i", 0.0244, 0.3752, 0.6296]], "relaxed_in": "r²SCAN+rVV10", "starting_structure": "a calculated one from the Alexandria database"}, "values": {"refractive_index_at_long_wavelengths": 1.77, "electronic_permittivity": 3.13, "refractive_index_at_589_nm": 1.81, "refractive_index_at_589_nm_by_polarisation": {"across c": 1.83, "along c": 1.77}, "birefringence_at_long_wavelengths": 0.052, "birefringence_at_589_nm": 0.058, "abbe_number": 29, "onset_of_direct_absorption_at_1_per_μm_eV": 5.72, "onset_above_band_gap_eV": 0.13, "onset_of_direct_absorption_at_10_per_μm_eV": 5.76, "direct_absorption_at_589_nm_per_μm": 0, "efficiency_of_an_ideal_solar_cell_0.5_μm_thick_by_direct_absorption_percent": 0.0}, "ground_state": {"method": "r²SCAN+rVV10", "program": "Our DFT code, and our DFT code for spin–orbit coupling", "energy_above_hull_meV_per_atom": 51, "magnetic_order_without_4f_moments": "none"}, "notes_on_the_results": {"notes": ["Every transition is moved up by 0.63 eV, which makes the least direct gap 5.71 eV, as in HSE06. The band gap in HSE06 is 5.60 eV, and without phonons nothing is absorbed between the two.", "The transition across r²SCAN+rVV10's least direct gap, at a point near k = (0.23, −0.11, 0.03), is forbidden or nearly so: its Kane energy 2|p|²/m is under 0.01 eV. The first transition at that point whose mean Kane energy is 1 eV or more lies 0.07 eV higher. But absorption is strong just above that gap, so the transition across the least direct gap doesn't describe the edge.", "The polarisations' onsets lie close together: their spread, from where one reaches 1 per μm to where all do, is 0.04 eV.", "Up to 13 eV, the mean ε₂, smoothed by 0.1 eV, has peaks of 6.3 at 6.0 eV, 6.6 at 7.3 eV, 3.6 at 9.4 eV and 3.0 at 12.2 eV.", "The mean indices, the absorption, its onsets and the efficiency are from n and k averaged over the three principal polarisations, whose permittivities are the eigenvalues of the complex tensor. The electronic permittivity is the mean of those eigenvalues in the static limit, and so needn't be the mean index squared.", "Spin–orbit coupling, which is left out, narrows the least direct gap by an estimated 0.86 eV, and may move the onsets by as much. That estimate is from r²SCAN's gaps with and without the coupling, in our DFT code.", "The remaining notes are on the crystal's structure and ground state.", "The earlier builds can't add it with PAW files that hold 4f electrons in the core. The two runs' gaps are 4.19 eV with the coupling and 4.97 eV without it, and the gap that is given adds that change to the ground state's own."]}, "run_times": {"this_property": ["Our DFT code, HSE06 single point with band energies (18 atoms, 12 k-points, bands at 5 k-points): 85 s on 16 vCPUs (AMD EPYC).", "Our DFT code, r²SCAN+rVV10 single point with independent-particle optics (18 atoms, 48 k-points, 185 bands, k·p interpolation between the k-points): 1.9 min on 4 vCPUs (Intel Xeon).", "Our DFT code, r²SCAN+rVV10 single point with independent-particle optics (18 atoms, 48 k-points, 1 k-point for the optics, 64 empty bands): 64 s on 4 vCPUs (Intel Xeon).", "Together these used 35 vCPU-minutes."]}}